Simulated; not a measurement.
{"material": "amorphous Al₂Ti₂O₇ on monolayer WS₂", "family": "amorphous insulators on monolayer channels", "design": {"channel": "WS2", "host": "Ti", "guest": "Al", "share": 0.5, "nitrogen": 0}, "what": "one periodic stack of amorphous Al₂Ti₂O₇ and monolayer WS₂, with two interfaces", "formula": "Al22Ti22W12H8O81S24", "method": "A stack is periodic, with one perfect trigonal prismatic sheet of 12 formula units between the two faces of a film of the insulator. The film was melted and quenched alone by the learned potential PET-MAD, with every mass set to 25 u, and four hydrogens on each face, which extra anions balance (two H₂O in an oxide). Restraints kept it within 21 Å, the anions apart, and each hydrogen on an anion near its face. That potential, with D3's dispersion, laid the sheet on the film and set the stack's height. Then r²SCAN+rVV10 relaxed its atoms for up to about eight steps at Γ, and r²SCAN at one other k-point lined up the sheet and the film's middle by the potentials at their atoms. The insulator's edges are medians over 6 cells of the glass alone, which PET-MAD quenched and r²SCAN relaxed. They are from PBE0 with 1/ε∞ of exact exchange, in one snapshot of PET-MAD's zero-point and 300 K vibrations. The sheet is cut from the 2H crystal, as r²SCAN+rVV10 relaxes that. Its edges are the free sheet's in HSE06, each moved as spin–orbit coupling moves r²SCAN's. The code is our DFT code, but for the crystal, the spin–orbit shifts and the glass's ε∞, which are VASP's.", "check_against_measurements": {"summary": "This method failed its check, against 20 barriers for holes by photoemission on MoS₂ and WS₂ of one or more layers. A change of insulator was 1.31 eV off (root mean square), where 0.5 was allowed and predicting no change gives 1.28. The values were 1.0 eV off, and the worst, one each of TiO₂ and ZnO, 2.5 eV. Three changes of channel on silica were 0.95 eV off, against 0.57. Six conduction edges by internal photoemission were from 0.4 eV too low to 1.4 eV too high. These figures are from before hydrogen was tethered to the anions in the melt. The channel's gap, which the barrier for electrons subtracts, is unchecked, as are the density, the permittivity and the bonds.", "properties": {}}, "caveats": ["The barriers rest on the dipoles of the film's faces, which the potential and the assumed amount of hydrogen set, and the standard errors leave that out. The potential feels no long-range field, and nothing keeps a film unpolarised. So a stack's barriers are for the film's middle, between faces whose own can differ by 2 eV. An insulator that is grown on a sheet may meet it quite differently, and its screening of the sheet's gap isn't included.", "A stack has a gap if r²SCAN gives it over 0.3 eV at its one k-point. The others are averaged in, and the mean is unsound if they are the majority.", "By our own rule, a cell is partly crystallised if its cations' strongest Bragg peak is over half a perfect crystal's. Glassy ones have 0.15 to 0.4 of it, and some lie between.", "The hybrid's gaps of these glasses can miss those of real films by about 2 eV either way. Silica's is 9.9 eV against a measured 8.9 (Afanas'ev and Stesmans, 2000).", "The quick quench leaves defects in some films, such as molecules of water, or silicon with under four anions."], "against_photoemission": "This very pair wasn't compared. In the check's Al₂O₃ on monolayer WS₂, the barrier for holes is 0.32 eV above one group's measured value. This design may miss by another amount.", "this_stack": {"electron_barrier_ev": 0.6, "hole_barrier_ev": 2.88, "r2scan_gap_at_one_k_point_ev": 1.635}, "mean_of_all_stacks": {"electron_barrier_ev": 0.71, "hole_barrier_ev": 2.771, "percent_with_a_gap": 100.0}, "partly_crystallised": false, "strongest_bragg_peak_of_the_cations": 0.222, "closest_pair_across_without_hydrogen": {"atoms": "S–O", "angstrom": 3.04}, "hydrogens_on_no_anion": 0, "oxygens_with_two_or_more_hydrogens": 0, "quench_ps": 14.1, "structure_from_learned_potential": {"lattice_angstrom": [[10.97, 0.0, 0.0], [-5.485, 9.5, 0.0], [0.0, 0.0, 25.612]], "sites_fractional": [["W", 0.1342, 0.6394, 0.0586], ["S", 0.8018, 0.3067, 0.9976], ["S", 0.8006, 0.3057, 0.1195], ["W", 0.3003, 0.9715, 0.058], ["S", 0.9678, 0.6396, 0.9977], ["S", 0.968, 0.6397, 0.1199], ["W", 0.1347, 0.1397, 0.0588], ["S", 0.801, 0.8058, 0.9977], ["S", 0.801, 0.8068, 0.1196], ["W", 0.3016, 0.4729, 0.0589], ["S", 0.9685, 0.1402, 0.9977], ["S", 0.9672, 0.1397, 0.1196], ["W", 0.4661, 0.8043, 0.058], ["S", 0.135, 0.4728, 0.9978], ["S", 0.1346, 0.4731, 0.1198], ["W", 0.4679, 0.3061, 0.0588], ["S", 0.134, 0.9729, 0.9976], ["S", 0.1353, 0.973, 0.1195], ["W", 0.6343, 0.6391, 0.0588], ["S", 0.3017, 0.3063, 0.9979], ["S", 0.3017, 0.3062, 0.1199], ["W", 0.8023, 0.9728, 0.0582], ["S", 0.4679, 0.6388, 0.9975], ["S", 0.468, 0.6406, 0.1197], ["W", 0.6348, 0.1402, 0.0583], ["S", 0.3, 0.8051, 0.9973], ["S", 0.3013, 0.8064, 0.1192], ["W", 0.8013, 0.473, 0.0588], ["S", 0.4679, 0.1395, 0.9974], ["S", 0.4667, 0.1375, 0.1187], ["W", 0.9677, 0.806, 0.0587], ["S", 0.6345, 0.4725, 0.9978], ["S", 0.6342, 0.4722, 0.1199], ["W", 0.9681, 0.3065, 0.0587], ["S", 0.6351, 0.9732, 0.9977], ["S", 0.6332, 0.9715, 0.1178], ["O", 0.365, 0.5421, 0.5858], ["Al", 0.4403, 0.7771, 0.276], ["Al", 0.0084, 0.8536, 0.5974], ["Ti", 0.4052, 0.364, 0.5863], ["O", 0.684, 0.4599, 0.3041], ["Ti", 0.0471, 0.3179, 0.3315], ["O", 0.1306, 0.4419, 0.6216], ["O", 0.0077, 0.3857, 0.5321], ["O", 0.6877, 0.1173, 0.387], ["O", 0.8395, 0.4152, 0.5863], ["Ti", 0.7737, 0.0106, 0.3472], ["O", 0.4531, 0.8593, 0.8928], ["O", 0.883, 0.9337, 0.323], ["O", 0.1937, 0.3712, 0.3849], ["O", 0.6755, 0.4678, 0.6714], ["O", 0.946, 0.1574, 0.593], ["O", 0.9762, 0.5969, 0.6711], ["O", 0.6619, 0.2891, 0.5055], ["Ti", 0.6933, 0.1407, 0.6695], ["O", 0.9861, 0.8266, 0.4099], ["O", 0.131, 0.7755, 0.5789], ["O", 0.9056, 0.9069, 0.554], ["Ti", 0.8667, 0.4194, 0.5136], ["O", 0.1196, 0.6351, 0.4137], ["Ti", 0.5091, 0.0899, 0.3797], ["O", 0.1782, 0.3747, 0.2817], ["Al", 0.2746, 0.0591, 0.5181], ["O", 0.3985, 0.2544, 0.5208], ["O", 0.7338, 0.0966, 0.2233], ["Al", 0.9487, 0.4865, 0.3986], ["O", 0.8539, 0.6596, 0.7521], ["Ti", 0.3113, 0.9068, 0.6022], ["Al", 0.4631, 0.7232, 0.5698], ["O", 0.8811, 0.2941, 0.6761], ["O", 0.2718, 0.9232, 0.3711], ["O", 0.5056, 0.0842, 0.3068], ["Al", 0.9979, 0.3601, 0.7352], ["O", 0.1563, 0.0971, 0.4786], ["O", 0.2264, 0.748, 0.738], ["O", 0.1874, 0.4614, 0.7201], ["O", 0.3732, 0.3876, 0.6598], ["Ti", 0.7135, 0.6964, 0.5545], ["O", 0.7575, 0.6893, 0.4873], ["O", 0.6993, 0.6716, 0.3591], ["O", 0.3983, 0.1178, 0.441], ["O", 0.1634, 0.0215, 0.574], ["Al", 0.6038, 0.7889, 0.6732], ["O", 0.963, 0.1517, 0.4844], ["O", 0.4141, 0.0292, 0.5449], ["Al", 0.8825, 0.68, 0.4518], ["O", 0.9623, 0.609, 0.4955], ["O", 0.4573, 0.6239, 0.2772], ["Al", 0.8216, 0.1549, 0.4441], ["O", 0.6799, 0.9717, 0.6993], ["Al", 0.7863, 0.0267, 0.7609], ["O", 0.599, 0.8602, 0.3208], ["O", 0.5524, 0.7559, 0.5099], ["Al", 0.542, 0.6757, 0.3431], ["O", 0.9466, 0.7105, 0.2957], ["O", 0.4544, 0.2427, 0.619], ["O", 0.4164, 0.9862, 0.7886], ["O", 0.453, 0.4765, 0.3505], ["O", 0.2622, 0.409, 0.4733], ["Ti", 0.0292, 0.0929, 0.5459], ["O", 0.6609, 0.9593, 0.81], ["Ti", 0.5141, 0.2971, 0.4679], ["O", 0.4569, 0.888, 0.2272], ["O", 0.8162, 0.5408, 0.4038], ["Ti", 0.5346, 0.2762, 0.2853], ["Ti", 0.8887, 0.7875, 0.346], ["O", 0.4197, 0.6647, 0.6872], ["O", 0.7067, 0.7401, 0.7098], ["O", 0.2971, 0.7229, 0.3187], ["Al", 0.1474, 0.7229, 0.5135], ["Al", 0.5627, 0.0637, 0.2401], ["Al", 0.357, 0.4352, 0.2888], ["O", 0.8794, 0.3457, 0.4457], ["O", 0.4165, 0.8287, 0.6047], ["O", 0.3076, 0.9544, 0.6668], ["Al", 0.686, 0.5742, 0.7243], ["O", 0.9876, 0.4935, 0.7683], ["Ti", 0.954, 0.3213, 0.607], ["Ti", 0.0215, 0.6505, 0.7368], ["O", 0.8477, 0.6728, 0.5914], ["Ti", 0.2092, 0.4544, 0.5361], ["O", 0.4004, 0.3111, 0.2664], ["Ti", 0.2698, 0.9595, 0.7349], ["O", 0.0881, 0.8715, 0.7518], ["O", 0.9447, 0.1687, 0.3901], ["O", 0.9102, 0.1996, 0.7648], ["O", 0.4431, 0.67, 0.403], ["O", 0.8753, 0.1623, 0.2999], ["O", 0.9797, 0.882, 0.6609], ["Ti", 0.1854, 0.9829, 0.4175], ["Ti", 0.1115, 0.2102, 0.4322], ["Al", 0.9124, 0.8334, 0.7222], ["O", 0.5599, 0.2832, 0.3724], ["O", 0.5875, 0.1927, 0.7014], ["Al", 0.8263, 0.5322, 0.6316], ["Ti", 0.288, 0.7576, 0.3849], ["Al", 0.6314, 0.478, 0.3732], ["O", 0.1903, 0.8835, 0.4819], ["O", 0.5337, 0.4354, 0.7518], ["O", 0.5763, 0.5098, 0.5623], ["Ti", 0.4806, 0.866, 0.8229], ["O", 0.1594, 0.1116, 0.3836], ["O", 0.4516, 0.9039, 0.4209], ["Al", 0.3029, 0.6412, 0.7405], ["Al", 0.5996, 0.1168, 0.5378], ["O", 0.9016, 0.9563, 0.7651], ["Al", 0.3713, 0.4808, 0.4151], ["O", 0.401, 0.6919, 0.7977], ["O", 0.5237, 0.452, 0.4363], ["O", 0.6737, 0.1326, 0.6], ["O", 0.581, 0.229, 0.2256], ["O", 0.2534, 0.6452, 0.5213], ["O", 0.6698, 0.0506, 0.4895], ["O", 0.6226, 0.7668, 0.606], ["Ti", 0.4735, 0.2864, 0.6876], ["Al", 0.2912, 0.4918, 0.658], ["O", 0.98, 0.4339, 0.3389], ["O", 0.3369, 0.1519, 0.7304], ["Ti", 0.5797, 0.8625, 0.4533], ["O", 0.7374, 0.9208, 0.4159], ["O", 0.2096, 0.2896, 0.5631], ["H", 0.0242, 0.6928, 0.2931], ["H", 0.827, 0.1463, 0.2623], ["H", 0.7673, 0.5319, 0.2867], ["H", 0.7335, 0.0135, 0.2111], ["H", 0.4905, 0.0832, 0.7849], ["H", 0.4662, 0.4325, 0.7761], ["H", 0.993, 0.033, 0.7745], ["H", 0.5273, 0.9186, 0.9167]]}, "structure_after_r2scan": {"lattice_angstrom": [[10.97, 0.0, 0.0], [-5.485, 9.5, 0.0], [0.0, 0.0, 25.612]], "sites_fractional": [["W", 0.1068, 0.6055, 0.0609], ["S", 0.774, 0.2729, 0.9994], ["S", 0.7741, 0.2734, 0.1218], ["W", 0.2733, 0.938, 0.0606], ["S", 0.9404, 0.6058, 0.9996], ["S", 0.9403, 0.6056, 0.1223], ["W", 0.1076, 0.1059, 0.061], ["S", 0.7738, 0.7718, 0.9996], ["S", 0.774, 0.7725, 0.1223], ["W", 0.2738, 0.4389, 0.0611], ["S", 0.9415, 0.1062, 0.9995], ["S", 0.9409, 0.106, 0.1222], ["W", 0.4389, 0.7712, 0.0607], ["S", 0.1073, 0.4389, 0.9997], ["S", 0.1068, 0.4388, 0.1223], ["W", 0.4403, 0.2722, 0.0611], ["S", 0.1069, 0.939, 0.9996], ["S", 0.1074, 0.9388, 0.1222], ["W", 0.6069, 0.6058, 0.061], ["S", 0.2741, 0.2725, 0.9998], ["S", 0.274, 0.2724, 0.1226], ["W", 0.7752, 0.9391, 0.0606], ["S", 0.44, 0.6051, 0.9996], ["S", 0.4401, 0.606, 0.1224], ["W", 0.6074, 0.1067, 0.0608], ["S", 0.2725, 0.7712, 0.9994], ["S", 0.273, 0.7716, 0.1221], ["W", 0.7737, 0.4393, 0.0608], ["S", 0.4402, 0.1057, 0.9995], ["S", 0.439, 0.104, 0.1218], ["W", 0.9404, 0.7723, 0.0609], ["S", 0.6066, 0.439, 0.9998], ["S", 0.607, 0.4392, 0.1223], ["W", 0.9403, 0.2723, 0.0608], ["S", 0.6079, 0.9394, 0.0002], ["S", 0.6068, 0.9379, 0.1208], ["O", 0.3747, 0.5551, 0.5848], ["Al", 0.4456, 0.7833, 0.2757], ["Al", 0.0173, 0.8643, 0.5971], ["Ti", 0.4128, 0.3732, 0.5856], ["O", 0.689, 0.4696, 0.303], ["Ti", 0.0531, 0.3259, 0.3303], ["O", 0.1417, 0.4545, 0.6197], ["O", 0.0135, 0.3898, 0.5311], ["O", 0.6937, 0.1276, 0.3862], ["O", 0.8492, 0.4243, 0.5857], ["Ti", 0.7822, 0.0196, 0.3457], ["O", 0.4504, 0.8693, 0.8916], ["O", 0.8907, 0.9433, 0.3222], ["O", 0.2005, 0.3804, 0.3849], ["O", 0.686, 0.4791, 0.6704], ["O", 0.9542, 0.1659, 0.5928], ["O", 0.9874, 0.6059, 0.6698], ["O", 0.6691, 0.2969, 0.5057], ["Ti", 0.7039, 0.1511, 0.6693], ["O", 0.9908, 0.8328, 0.4088], ["O", 0.1365, 0.7849, 0.5781], ["O", 0.9151, 0.9168, 0.5533], ["Ti", 0.8736, 0.4255, 0.5126], ["O", 0.1219, 0.6438, 0.4128], ["Ti", 0.5167, 0.0993, 0.3787], ["O", 0.186, 0.3838, 0.2814], ["Al", 0.2834, 0.0691, 0.5168], ["O", 0.4064, 0.2633, 0.52], ["O", 0.7345, 0.0989, 0.2236], ["Al", 0.9536, 0.4931, 0.3976], ["O", 0.8653, 0.6695, 0.7511], ["Ti", 0.3181, 0.9151, 0.6008], ["Al", 0.4815, 0.7364, 0.5718], ["O", 0.8909, 0.3069, 0.6749], ["O", 0.275, 0.9321, 0.3701], ["O", 0.5121, 0.0914, 0.3061], ["Al", 0.0073, 0.3719, 0.734], ["O", 0.164, 0.1064, 0.4775], ["O", 0.2367, 0.7603, 0.7358], ["O", 0.1966, 0.4739, 0.7185], ["O", 0.383, 0.3993, 0.659], ["Ti", 0.725, 0.7067, 0.5538], ["O", 0.7644, 0.7013, 0.4859], ["O", 0.707, 0.6812, 0.3591], ["O", 0.4043, 0.1267, 0.4405], ["O", 0.1719, 0.0324, 0.573], ["Al", 0.6157, 0.8004, 0.6743], ["O", 0.9709, 0.1603, 0.4831], ["O", 0.4213, 0.0381, 0.5437], ["Al", 0.8857, 0.686, 0.4506], ["O", 0.9649, 0.6158, 0.4948], ["O", 0.4644, 0.6317, 0.2774], ["Al", 0.8262, 0.1587, 0.4431], ["O", 0.6896, 0.9819, 0.6998], ["Al", 0.7957, 0.0378, 0.7615], ["O", 0.6064, 0.8685, 0.3207], ["O", 0.5597, 0.7676, 0.5103], ["Al", 0.5496, 0.6849, 0.3431], ["O", 0.9497, 0.7148, 0.295], ["O", 0.4633, 0.2531, 0.618], ["O", 0.4274, 0.998, 0.7869], ["O", 0.46, 0.4854, 0.3506], ["O", 0.2728, 0.4202, 0.4732], ["Ti", 0.0396, 0.1039, 0.5455], ["O", 0.67, 0.9712, 0.8105], ["Ti", 0.5218, 0.306, 0.4675], ["O", 0.4549, 0.8924, 0.2274], ["O", 0.8197, 0.5459, 0.4031], ["Ti", 0.5414, 0.2844, 0.2844], ["Ti", 0.8955, 0.796, 0.345], ["O", 0.4304, 0.6768, 0.6859], ["O", 0.7162, 0.7492, 0.7106], ["O", 0.3061, 0.7301, 0.3203], ["Al", 0.149, 0.7315, 0.5125], ["Al", 0.5633, 0.0678, 0.2392], ["Al", 0.3645, 0.4435, 0.2887], ["O", 0.8856, 0.3524, 0.4448], ["O", 0.4235, 0.837, 0.6027], ["O", 0.3152, 0.966, 0.665], ["Al", 0.6963, 0.5832, 0.7242], ["O", 0.9988, 0.5054, 0.768], ["Ti", 0.9647, 0.3316, 0.6059], ["Ti", 0.0324, 0.661, 0.7355], ["O", 0.8573, 0.6816, 0.5904], ["Ti", 0.2185, 0.4688, 0.5351], ["O", 0.4051, 0.3169, 0.267], ["Ti", 0.2793, 0.9692, 0.7338], ["O", 0.0984, 0.8831, 0.7514], ["O", 0.9514, 0.1783, 0.3888], ["O", 0.9177, 0.2114, 0.7635], ["O", 0.4575, 0.6811, 0.4042], ["O", 0.8802, 0.1719, 0.2989], ["O", 0.9875, 0.8907, 0.6605], ["Ti", 0.1898, 0.9924, 0.4171], ["Ti", 0.1178, 0.2196, 0.4313], ["Al", 0.9223, 0.8441, 0.7221], ["O", 0.5644, 0.2912, 0.371], ["O", 0.5976, 0.2036, 0.7004], ["Al", 0.8366, 0.5412, 0.6308], ["Ti", 0.2909, 0.77, 0.385], ["Al", 0.6371, 0.4859, 0.3721], ["O", 0.1961, 0.8925, 0.4811], ["O", 0.5451, 0.4425, 0.7514], ["O", 0.5842, 0.5225, 0.5612], ["Ti", 0.4888, 0.8783, 0.823], ["O", 0.1611, 0.1182, 0.3823], ["O", 0.4576, 0.9133, 0.4204], ["Al", 0.3131, 0.6534, 0.7391], ["Al", 0.6067, 0.1243, 0.5376], ["O", 0.9095, 0.9654, 0.7655], ["Al", 0.3801, 0.4909, 0.4153], ["O", 0.4107, 0.7058, 0.7961], ["O", 0.5319, 0.4606, 0.4359], ["O", 0.68, 0.1396, 0.6], ["O", 0.5832, 0.2337, 0.2249], ["O", 0.2492, 0.6484, 0.5181], ["O", 0.6761, 0.0594, 0.4889], ["O", 0.638, 0.7795, 0.6071], ["Ti", 0.4827, 0.2973, 0.6869], ["Al", 0.3016, 0.5041, 0.6567], ["O", 0.9864, 0.4419, 0.338], ["O", 0.3465, 0.1619, 0.7289], ["Ti", 0.585, 0.8691, 0.4522], ["O", 0.7481, 0.9382, 0.4163], ["O", 0.2194, 0.2999, 0.5628], ["H", 0.0315, 0.7054, 0.2892], ["H", 0.8286, 0.1509, 0.2612], ["H", 0.7763, 0.5399, 0.2869], ["H", 0.7383, 0.0216, 0.2074], ["H", 0.5008, 0.0956, 0.7832], ["H", 0.4793, 0.4374, 0.7771], ["H", 0.9997, 0.0361, 0.7788], ["H", 0.5187, 0.9118, 0.9195]]}, "definitions": "The barrier for holes is the channel's valence edge less the insulator's, and that for electrons is the insulator's conduction edge less the channel's. By our own rule, the glass's valence edge passes over one filled level for every 20 anions, which in oxides usually puts it 0.2 to 0.7 eV under the highest, and with nitrogen can put it further. Its conduction edge passes over up to as many empty levels that are spread over fewer than ten atoms.", "run_times": ["r²SCAN and HSE06 on the channel in our DFT code, 2 runs (3 to 12 atoms): 22 to 28 s each on 16 vCPUs (AMD EPYC, Intel Xeon).", "melt, quench and vibrations of the glass with PET-MAD, 6 runs (110 atoms): 818 to 1,363 s each on 4 vCPUs (Intel Xeon).", "r²SCAN relaxation of the glass in our DFT code, 6 runs (110 atoms): 114 to 442 s each on 16 vCPUs (AMD EPYC, Intel Xeon).", "levels of the glass in our DFT code, once with HSE06 and twice with dielectric-dependent PBE0, 6 runs (110 atoms): 258 to 387 s each on 16 vCPUs (AMD EPYC, Intel Xeon).", "melt and quench of the film with PET-MAD, 16 runs (133 atoms): 1,042 to 1,941 s each on 4 vCPUs (Intel Xeon).", "relaxation of the sheet on the film with PET-MAD and D3, 16 runs (169 atoms): 486 to 918 s each on 4 vCPUs (AMD EPYC).", "r²SCAN+rVV10 relaxation of the stack in our DFT code, 16 runs (169 atoms): 56 to 456 s each on 16 vCPUs (AMD EPYC, Intel Xeon)."]}